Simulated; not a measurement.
{"formula": "BaMg2Ga2N4", "space_group": "Cm", "property": "infrared spectrum", "method": {"name": "r²SCAN, from the harmonic vibrations at Γ and the Born charges", "program": "dft", "known_error": "In our tests of r²SCAN on 200 measured infrared and Raman lines of 41 crystals, half of the frequencies were within 1.6% and nine in ten within 7%, soft ones worst, but no intensity was compared with a measurement."}, "notes": ["By symmetry, the optical modes are 16A′ + 8A″, seen in both Raman and infrared spectra.", "Only a few kinds of bond are examined in naming a mode's motion, so it may also stretch others.", "The lines are at their harmonic, transverse frequencies. Stability away from Γ wasn't calculated. Intensities are areas, averaged over directions and for a mole of the formula as it's written. A relative one has the largest as 100. Brackets give the direction of the field that is absorbed. Only the main shares of the kinetic energy are given.", "The remaining notes are on the crystal's structure and ground state.", "The gap in r²SCAN is typically 20 to 30% too narrow, by our tests."], "caution": "Some of these results are doubtful; see the notes after them.", "values": {"infrared_active_lines": 24, "strongest_line_cm-1": 459, "its_intensity_km_per_mol": 1430, "total_intensity_km_per_mol": 8838, "highest_polar_longitudinal_frequency_cm-1": 696, "lines": [{"frequency_cm-1": 89, "symmetry": "A″ (∥ b)", "relative_intensity": 6, "raman_active": true, "kinetic_energy": "Ba 64%, Ga 23%"}, {"frequency_cm-1": 116, "symmetry": "A′ (⊥ b)", "relative_intensity": 8, "raman_active": true, "kinetic_energy": "Ba 57%, Ga 24%"}, {"frequency_cm-1": 120, "symmetry": "A′ (⊥ b)", "relative_intensity": 6, "raman_active": true, "kinetic_energy": "Ba 56%, Ga 31%"}, {"frequency_cm-1": 169, "symmetry": "A″ (∥ b)", "relative_intensity": 0, "raman_active": true, "kinetic_energy": "Ga 87%"}, {"frequency_cm-1": 178, "symmetry": "A′ (⊥ b)", "relative_intensity": 0, "raman_active": true, "kinetic_energy": "Ga 49%, N 29%, Mg 22%"}, {"frequency_cm-1": 210, "symmetry": "A′ (⊥ b)", "relative_intensity": 5, "raman_active": true, "kinetic_energy": "Ga 62%, Mg 30%"}, {"frequency_cm-1": 235, "symmetry": "A′ (⊥ b)", "relative_intensity": 24, "raman_active": true, "kinetic_energy": "Mg 41%, Ga 31%, N 23%"}, {"frequency_cm-1": 237, "symmetry": "A″ (∥ b)", "relative_intensity": 5, "raman_active": true, "kinetic_energy": "Mg 47%, Ga 29%, N 24%"}, {"frequency_cm-1": 257, "symmetry": "A″ (∥ b)", "relative_intensity": 0, "raman_active": true, "kinetic_energy": "Mg 62%, N 32%"}, {"frequency_cm-1": 281, "symmetry": "A′ (⊥ b)", "relative_intensity": 2, "raman_active": true, "kinetic_energy": "Ga 48%, N 29%, Mg 20%"}, {"frequency_cm-1": 292, "symmetry": "A′ (⊥ b)", "relative_intensity": 47, "raman_active": true, "kinetic_energy": "Mg 52%, N 35%"}, {"frequency_cm-1": 311, "symmetry": "A′ (⊥ b)", "relative_intensity": 4, "raman_active": true, "kinetic_energy": "Mg 68%, N 23%"}, {"frequency_cm-1": 380, "symmetry": "A′ (⊥ b)", "relative_intensity": 44, "raman_active": true, "kinetic_energy": "N 52%, Ga 36%"}, {"frequency_cm-1": 434, "symmetry": "A′ (⊥ b)", "relative_intensity": 58, "raman_active": true, "kinetic_energy": "N 71%, Mg 18%"}, {"frequency_cm-1": 459, "symmetry": "A″ (∥ b)", "relative_intensity": 100, "raman_active": true, "kinetic_energy": "N 88%", "motion": "stretches Ga–N"}, {"frequency_cm-1": 460, "symmetry": "A′ (⊥ b)", "relative_intensity": 23, "raman_active": true, "kinetic_energy": "N 56%, Mg 43%", "motion": "stretches Mg–N"}, {"frequency_cm-1": 490, "symmetry": "A′ (⊥ b)", "relative_intensity": 40, "raman_active": true, "kinetic_energy": "N 72%, Mg 26%", "motion": "stretches Mg–N"}, {"frequency_cm-1": 501, "symmetry": "A″ (∥ b)", "relative_intensity": 38, "raman_active": true, "kinetic_energy": "N 89%", "motion": "stretches Ga–N"}, {"frequency_cm-1": 540, "symmetry": "A″ (∥ b)", "relative_intensity": 15, "raman_active": true, "kinetic_energy": "N 66%, Mg 33%", "motion": "stretches Mg–N"}, {"frequency_cm-1": 555, "symmetry": "A′ (⊥ b)", "relative_intensity": 83, "raman_active": true, "kinetic_energy": "N 81%, Mg 16%", "motion": "stretches Mg–N"}, {"frequency_cm-1": 568, "symmetry": "A″ (∥ b)", "relative_intensity": 40, "raman_active": true, "kinetic_energy": "N 68%, Mg 32%", "motion": "stretches Mg–N"}, {"frequency_cm-1": 576, "symmetry": "A′ (⊥ b)", "relative_intensity": 59, "raman_active": true, "kinetic_energy": "N 92%", "motion": "stretches Ga–N"}, {"frequency_cm-1": 622, "symmetry": "A′ (⊥ b)", "relative_intensity": 9, "raman_active": true, "kinetic_energy": "N 90%", "motion": "stretches Ga–N and Mg–N"}, {"frequency_cm-1": 686, "symmetry": "A′ (⊥ b)", "relative_intensity": 1, "raman_active": true, "kinetic_energy": "N 95%", "motion": "stretches Ga–N"}]}, "structure": {"cell": {"a": 11.835, "b": 3.412, "c": 8.397, "beta": 134.81}, "sites": [["Ba", "2a", 0, 0, 0], ["Mg", "2a", 0.1766, 0, 0.5504], ["Mg", "2a", 0.636, 0, 0.8142], ["Ga", "2a", 0.3692, 0, 0.1799], ["Ga", "2a", 0.813, 0, 0.4547], ["N", "2a", 0.2498, 0, 0.8574], ["N", "2a", 0.3962, 0, 0.6272], ["N", "2a", 0.5958, 0, 0.3595], ["N", "2a", 0.7859, 0, 0.1969]], "relaxed_in": "r²SCAN", "starting_structure": "a calculated one, made by putting other elements into a structure from the Materials Project or the Crystallography Open Database and relaxing it with the learned potential PET-OMat"}, "ground_state": {"method": "r²SCAN", "program": "dft", "energy_above_hull_meV_per_atom": 0, "magnetic_order": "none"}, "notes_on_the_results": {"notes": ["The second strongest line, at 555 cm⁻¹, is 83% as strong as the strongest, so a small error could make them change places.", "The Born charges, as means over directions and each element's atoms, are 2.92 for Ba, 1.78 for Mg, 2.61 for Ga and −2.92 for N. A line's dipole needn't follow from the mean Born charges, since their principal values run from −3.77 to −2.38 for N."]}, "run_times": {"this_property": ["r²SCAN DFPT Γ-point phonons, permittivity and Born charges with their ground state (9 atoms, 144 k-points, further k-points of its own for the field's response): 33 s on 16 vCPUs (AMD EPYC)."]}}